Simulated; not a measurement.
{"formula": "Al2MoF9", "space_group": "P-3m1", "property": "dielectric response", "method": {"name": "r²SCAN+U (U = 2.7 eV on Mo) finite displacements for the vibrations and the Born charges, by forces and Berry phases, and HSE06 perturbation theory for the electronic permittivity, at 0 K, in its magnetic order and averaged over that order's domains", "program": "dft", "known_error": "In our tests of this method on magnetic insulators in which HSE06 gave a value, most of them with a U, the electronic permittivity was typically 5% from the measured one (12 crystals, whose mean errors reached 10%), and the static one typically 7% (15, many measured at room temperature, whose mean errors reached 21%), but no tested crystal had a moment on a 4d or 5d metal."}, "notes": ["Perturbation theory here doesn't take r²SCAN with spin, so the electronic permittivity is HSE06's, on the same structure.", "The indices and the reflectance, at normal incidence, hold well below the gap and above the vibrations, and the polarisability is by Clausius and Mossotti's relation. A single permittivity is a mean over directions, and the single index and the reflectance follow from the mean electronic permittivity. The principal indices are listed lowest first, and the birefringence is their spread.", "Tensors have x along a and y in the plane of a and b, and a Born tensor is that of the atom at its site's listed position, with a row for each direction of the field. An element's sites are numbered in the structure's order.", "The listed frequencies are harmonic, at Γ and transverse, with each degenerate set given once. Stability away from Γ wasn't calculated.", "The remaining notes are on the crystal's structure and ground state.", "The gap in r²SCAN+U may be too narrow, but a U on Mo or W can also open a gap in a crystal that is really a metal.", "r²SCAN+U can choose the wrong magnetic order, or give one to a crystal that really has none."], "values": {"static_permittivity": 4.55, "electronic_permittivity": 1.98, "ionic_permittivity": 2.56, "refractive_index": 1.41, "principal_refractive_indices": [1.407, 1.407, 1.412], "birefringence": 0.006, "reflectance_below_the_gap": 0.029, "electronic_polarisability_Å3_per_formula_unit": 9.47, "static_permittivity_tensor": [[4.53, 0, 0], [0, 4.53, 0], [0, 0, 4.59]], "electronic_permittivity_tensor": [[1.98, 0, 0], [0, 1.98, 0], [0, 0, 1.99]], "born_charges_e": [{"site": "Al", "mean": 3.22, "tensor": [[3.2, 0, 0], [0, 3.2, 0], [0, 0, 3.27]]}, {"site": "Mo", "mean": 3.21, "tensor": [[3.12, 0, 0], [0, 3.12, 0], [0, 0, 3.39]]}, {"site": "F1", "mean": -1.04, "tensor": [[-0.73, 0, 0], [0, -1.31, -0.37], [0, -0.52, -1.08]]}, {"site": "F2", "mean": -1.09, "tensor": [[-1.33, 0.43, -0.68], [0.43, -0.83, 0.39], [-0.58, 0.34, -1.12]]}], "infrared_active_frequencies_cm-1": [66, 208, 240, 269, 317, 323, 384, 412, 489, 610, 614, 704], "permittivity_that_each_adds": [0.01, 0.04, 0.61, 0.39, 0.06, 0.03, 0.41, 0.09, 0.02, 0.33, 0.58, 0.0], "other_optical_frequencies_cm-1": [68, 83, 96, 218, 255, 267, 462, 476, 602, 751], "highest_polar_longitudinal_frequency_cm-1": 768}, "structure": {"cell": {"a": 5.275, "c": 6.665}, "sites": [["Al", "2d", "1/3", "2/3", 0.3507], ["Mo", "1a", 0, 0, 0], ["F", "3f", 0.5, 0, 0.5], ["F", "6i", 0.1753, 0.8247, 0.1913]], "relaxed_in": "r²SCAN+U (U = 2.7 eV on Mo)", "starting_structure": "a calculated one, made by putting other elements into a structure from the Materials Project or the Crystallography Open Database and relaxing it with the learned potential PET-OMat"}, "ground_state": {"method": "r²SCAN+U", "program": "dft", "energy_above_hull_meV_per_atom": 32, "magnetic_order": "antiferromagnetic"}, "notes_on_the_results": {"notes": ["Of the 2.56 that the ions add to the mean permittivity, 0.61 comes from the vibration at 240 cm⁻¹ (kinetic energy 54% F and 46% Mo), 0.58 from that at 614 cm⁻¹ (77% F and 21% Al) and 0.41 from that at 384 cm⁻¹ (54% Al and 37% F). The polar vibrations' mean frequency, weighted by what each adds and taken over inverse squares, is 334 cm⁻¹. That leaves out those under 240 cm⁻¹, which together add only 0.05.", "The lowest optical vibration's kinetic energy is 99% F, and the highest one's 79% F and 21% Al.", "The structure's symmetry forbids piezoelectricity.", "For comparison, the crystal was relaxed again and calculated wholly in PBEsol, with a U of 4.38 eV on Mo. Its volume there is 0.5% larger. Its gap on the k-mesh is then 4.78 eV. That gives a mean electronic permittivity of 2.08 and a static one of 4.78, with the lowest vibration at 72 cm⁻¹. That relaxation, and any run in PBEsol with phonons or Berry phases, count in this record's times, but not in its values."]}, "run_times": {"this_property": ["r²SCAN+U finite-difference Γ-point phonons with their ground state (24 atoms, 36 k-points, spin-polarised): 5.3 min on 16 vCPUs (Intel Xeon).", "r²SCAN+U single point with Berry-phase polarisation, 22 runs (24 atoms, 60 k-points, spin-polarised): 8 to 52 s each on 16 vCPUs, summing to 7.6 min.", "HSE06 single point (24 atoms, 12 k-points, spin-polarised): 31 s on 16 vCPUs (Intel Xeon).", "HSE06 DFPT permittivity and Born charges with their ground state (24 atoms, 12 k-points, further k-points of its own for the field's response, spin-polarised): 6.3 min on 32 vCPUs (Intel Xeon).", "PBEsol+U single point (24 atoms, 36 k-points, spin-polarised): 23 s on 4 vCPUs (Intel Xeon).", "PBEsol+U single point (24 atoms, 120 k-points, spin-polarised): 19 s on 16 vCPUs (Intel Xeon).", "PBEsol+U relaxation (24 atoms, 36 k-points, spin-polarised, 5 steps): 14 s on 16 vCPUs (Intel Xeon).", "PBEsol+U single point with band energies, 2 runs (24 atoms, 120 k-points, spin-polarised): 16 s (bands at 16 k-points) and 27 s (bands at 79 k-points) on 16 vCPUs.", "PBEsol+U DFPT Γ-point phonons, permittivity and Born charges with their ground state (24 atoms, 36 k-points, further k-points of its own for the field's response, spin-polarised): 3.7 min on 16 vCPUs (Intel Xeon).", "Together these used 8.3 vCPU-hours."]}}